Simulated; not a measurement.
{"formula": "Na6SrCl8", "space_group": "Fm-3m", "property": "electric field gradients and quadrupole couplings", "method": {"name": "r²SCAN+rVV10", "program": "dft", "known_error": "In our tests on 74 crystals, 83 quadrupole couplings of various elements lay typically 10% from the measured ones, and within 25% four times in five, though small ones can be far off."}, "notes": ["The gradients are for atoms at rest. Vzz is the tensor's principal value of largest size. A coupling is the size of eQVzz/h, for the isotope's tabulated quadrupole moment Q (Stone, IAEA, INDC(NDS)-0833, 2021). A site's number counts its element's sites in the structure's order.", "The remaining notes are on the crystal's structure and ground state.", "The gap of a halide in r²SCAN+rVV10 is typically 25 to 35% too narrow, by our tests."], "caution": "Some of these results are doubtful; see the notes after them.", "structure": {"cell": {"a": 11.272}, "sites": [["Na", "24d", 0, 0.25, 0.25], ["Sr", "4a", 0, 0, 0], ["Cl", "8c", 0.25, 0.25, 0.25], ["Cl", "24e", 0.2511, 0, 0]], "relaxed_in": "r²SCAN+rVV10", "starting_structure": "a calculated one from the Alexandria database"}, "values": {"sites": {"Na": {"Vzz_1e21_V_per_m2": -0.115, "asymmetry": 0.9, "isotope": "23Na", "quadrupole_coupling_size_MHz": 0.29, "highest_NQR_line_MHz": 0.164}, "Sr": {"Vzz_1e21_V_per_m2": 0.0}, "Cl1": {"Vzz_1e21_V_per_m2": 0.0}, "Cl2": {"Vzz_1e21_V_per_m2": -2.08, "asymmetry": 0.0, "Vzz_axis": "along ⟨100⟩ (towards a neighbouring Sr)", "isotope": "35Cl", "quadrupole_coupling_size_MHz": 4.11, "highest_NQR_line_MHz": 2.06}}}, "ground_state": {"method": "r²SCAN+rVV10", "program": "dft", "energy_above_hull_meV_per_atom": 44, "magnetic_order": "none"}, "notes_on_the_results": {"notes": ["By Löwdin's projections, Cl2's p orbital along the axis of Vzz holds 1.89 electrons, and the two across it 1.89 each on average. These counts move charge from anions to cations, so they compare only between sites with like neighbours, and to about 0.03 electron. In our tests an imbalance of under 0.2 electron followed the gradient poorly.", "Where the asymmetry is near 1, Vzz's sign and axis say little."]}, "run_times": {"this_property": ["r²SCAN+rVV10 single point with electric field gradients (15 atoms, 5×5×5 k-mesh): 19 s on 4 vCPUs (Intel Xeon).", "r²SCAN+rVV10 single point (15 atoms, 5×5×5 k-mesh): 23 s on 4 vCPUs (Intel Xeon).", "Together these used 2.8 vCPU-minutes."]}}